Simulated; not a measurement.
{"formula": "PaCl4", "space_group": "I4_1/amd", "property": "electric field gradients and quadrupole couplings", "method": {"name": "r²SCAN+rVV10", "program": "dft", "known_error": "In our tests on 74 crystals, none a known magnet or with a U, 83 quadrupole couplings lay typically 10% from the measured ones, but small ones can be far off, and in four salts with nearly degenerate d orbitals Fe's Mössbauer splittings were mostly 1.6 to 3 times too large."}, "notes": ["The gradients are for atoms at rest. Vzz is the tensor's principal value of largest size. A coupling is the size of eQVzz/h, for the isotope's tabulated quadrupole moment Q (Stone, IAEA, INDC(NDS)-0833, 2021).", "Spin–orbit coupling is left out, which can move the gradients at and beside Pa. In our tests it moved some heavy elements' by next to nothing, and Bi's in Bi₂Se₃ by over half.", "The gradients are those of the magnetic state, whose order, uneven filling of the orbitals or slight distortion can give a site a gradient or an asymmetry that the structure's symmetry forbids. Where it makes a site's atoms differ, the largest is given. An NQR line leaves out the hyperfine field of that order, which would split it.", "The remaining notes are on the crystal's structure and ground state.", "Few compounds of Pa have been made, so a missing competing phase is likelier than usual.", "A partly filled 5f shell has several states in r²SCAN, and a calculation can end in one that is up to 0.1 eV per atom above the lowest, with another gap and another ranking of the magnetic orders.", "r²SCAN puts the filled 5f levels of protactinium too high and the empty ones too low, so the real gap may be much wider than r²SCAN's, as it was by 1.5 to 2 eV in our tests of three dioxides.", "With spin–orbit coupling a gap in r²SCAN+rVV10 is usually too narrow, so it needn't be nearer the real one than the gap without.", "r²SCAN+rVV10 can choose the wrong magnetic order, or give one to a crystal that really has none."], "caution": "The crystal's structure or ground state is in some doubt; see the notes after the results.", "values": {"sites": {"Pa": {"Vzz_1e21_V_per_m2": null}, "Cl": {"Vzz_1e21_V_per_m2": 5.59, "asymmetry": 0.4, "Vzz_axis": "at 39° to its shortest bond (to Pa)", "isotope": "35Cl", "quadrupole_coupling_size_MHz": 11.1, "highest_NQR_line_MHz": 5.67}}}, "structure": {"origin_choice": 2, "cell": {"a": 8.384, "c": 7.481}, "sites": [["Pa", "4a", 0, 0.75, 0.125], ["Cl", "16h", 0, 0.0619, 0.2009]], "relaxed_in": "r²SCAN+rVV10", "starting_structure": "a measured one from the Crystallography Open Database"}, "ground_state": {"method": "r²SCAN+rVV10", "program": "dft", "energy_above_hull_meV_per_atom": 0, "magnetic_order": "antiferromagnetic"}, "notes_on_the_results": {"notes": ["In 10²¹ V/m², Vzz comes out as +24.1 (asymmetry 0.00) at Pa. That isn't given as a value, since the f shell may be partly filled, and this calculation can't be relied on for which of its orbitals are filled.", "By Löwdin's projections, Cl's p orbital along the axis of Vzz holds 1.69 electrons, and the two across it 1.80 each on average. These counts move charge from anions to cations, so they compare only between sites with like neighbours, and to about 0.03 electron. In our tests an imbalance of under 0.2 electron followed the gradient poorly.", "The remaining notes are on the crystal's structure and ground state.", "The ground state's moments on protactinium are the spins alone, without the orbital moments that spin–orbit coupling brings. The real moments on protactinium, and their order, may be quite different, or they may vanish."]}, "run_times": {"this_property": ["r²SCAN+rVV10 single point with electric field gradients (10 atoms, 192 k-points, spin-polarised): 1.9 min on 4 vCPUs (AMD EPYC).", "r²SCAN+rVV10 single point (10 atoms, 192 k-points, spin-polarised): 2.1 min on 4 vCPUs (AMD EPYC).", "Together these used 16 vCPU-minutes."]}}